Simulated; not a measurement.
{"formula": "Rb3Cl2F", "space_group": "Immm", "property": "electric field gradients and quadrupole couplings", "method": {"name": "r²SCAN+rVV10", "program": "dft", "known_error": "In our tests on 74 crystals, 83 quadrupole couplings of various elements lay typically 10% from the measured ones, and within 25% four times in five, though small ones can be far off."}, "notes": ["The gradients are for atoms at rest. Vzz is the tensor's principal value of largest size. A coupling is the size of eQVzz/h, for the isotope's tabulated quadrupole moment Q (Stone, IAEA, INDC(NDS)-0833, 2021). A site's number counts its element's sites in the structure's order.", "The remaining notes are on the crystal's structure and ground state.", "The gap of a halide in r²SCAN+rVV10 is typically 25 to 35% too narrow, by our tests."], "caution": "Some of these results are doubtful; see the notes after them.", "structure": {"cell": {"a": 4.33, "b": 6.325, "c": 13.302}, "sites": [["Rb", "2a", 0, 0, 0], ["Rb", "4i", 0, 0, 0.3592], ["Cl", "4j", 0.5, 0, 0.1747], ["F", "2d", 0.5, 0, 0.5]], "relaxed_in": "r²SCAN+rVV10", "starting_structure": "a calculated one from the Alexandria database"}, "values": {"sites": {"Rb1": {"Vzz_1e21_V_per_m2": 4.31, "asymmetry": 0.88, "isotope": "87Rb", "quadrupole_coupling_size_MHz": 13.9, "highest_NQR_line_MHz": 7.81}, "Rb2": {"Vzz_1e21_V_per_m2": 1.01, "asymmetry": 0.99, "isotope": "87Rb", "quadrupole_coupling_size_MHz": 3.26, "highest_NQR_line_MHz": 1.87}, "Cl": {"Vzz_1e21_V_per_m2": 0.76, "asymmetry": 0.28, "Vzz_axis": "along c", "isotope": "35Cl", "quadrupole_coupling_size_MHz": 1.49, "highest_NQR_line_MHz": 0.757}, "F": {"Vzz_1e21_V_per_m2": 1.09, "asymmetry": 0.52}}}, "ground_state": {"method": "r²SCAN+rVV10", "program": "dft", "energy_above_hull_meV_per_atom": 49, "magnetic_order": "none"}, "notes_on_the_results": {"notes": ["By Löwdin's projections, Cl's p orbital along the axis of Vzz holds 1.93 electrons, and the two across it 1.94 each on average. These counts move charge from anions to cations, so they compare only between sites with like neighbours, and to about 0.03 electron. In our tests an imbalance of under 0.2 electron followed the gradient poorly.", "Where the asymmetry is near 1, Vzz's sign and axis say little."]}, "run_times": {"this_property": ["r²SCAN+rVV10 single point with electric field gradients (6 atoms, 192 k-points): 12 s on 4 vCPUs (Intel Xeon).", "r²SCAN+rVV10 single point (6 atoms, 192 k-points): 14 s on 4 vCPUs (Intel Xeon).", "Together these used 1.7 vCPU-minutes."]}}